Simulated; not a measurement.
{"formula": "HfO2", "space_group": "P2_1/c", "property": "point defect", "of": {"defect": "Mg on Hf's site"}, "method": {"name": "DD-RSH-CAM supercell at one k-point, with the atoms relaxed from where r²SCAN left them after a search in PBEsol, and corrected for its size, with r²SCAN's changes of energy in a larger supercell of 144 atoms", "program": "VASP 6.6.1, with our DFT code for the band gap and the permittivities, and pydefect 0.10.1 for the correction", "known_error": "This sort of defect wasn't checked systematically, but donors' levels deeper than 0.1 eV were 0.4 eV from measured ones on average, and anion vacancies' 0.2 eV; those tests had no larger supercell and no relaxation in the hybrid. This method failed a later check on impurities of many sorts, though it would have passed without the cases in Ge. It missed 6 of 24 measured levels, and we allowed at most a fifth. With each missed one put at a band edge, it was off by 19% of the gap on average, and a guess of mid-gap by 28%. That leaves out 82 more, which it hadn't settled or hadn't been run for. Of the 17 in hosts other than Ge it missed 3, and was off by 14%, against that guess's 25%."}, "notes": ["Charges from +2 to −2 were calculated, in a supercell of 72 atoms whose images lie 9.5 Å apart. There, at one mean-value k-point, away from Γ, VASP relaxed 49 defect structures with PBEsol, and then, with r²SCAN, the best at each charge that the defect held. A relaxation stops, often at its first step in the second functional, once it is predicted to gain under 4 meV more in the first or 8 meV in the second, and that gain is counted. One that runs out of steps may have up to 50 meV left. The size correction (after Kumagai and Oba) uses a static permittivity of 15 to 20 by axis.", "The remaining notes are on the crystal's structure and ground state.", "The gap in r²SCAN is typically 20 to 30% too narrow, by our tests."], "caution": "Some of these results are doubtful; see the notes after them.", "structure": {"cell": {"a": 5.115, "b": 5.181, "c": 5.296, "beta": 99.48}, "sites": [["Hf", "4e", 0.2238, 0.0419, 0.2918], ["O", "4e", 0.0519, 0.7424, 0.5216], ["O", "4e", 0.4302, 0.1667, 0.6556]], "relaxed_in": "r²SCAN", "starting_structure": "a measured one from the Crystallography Open Database"}, "values": {"host_band_gap_eV": 6.87, "stable_charges": [2, 1, 0, -2], "further_charges_may_be_stable": true, "transition_levels": [{"charges": "+2/+1", "above_valence_band_eV": 0.72, "below_conduction_band_eV": 6.15}, {"charges": "+1/0", "above_valence_band_eV": 1.61, "below_conduction_band_eV": 5.26}, {"charges": "0/-2", "above_valence_band_eV": 2.0, "below_conduction_band_eV": 4.87}]}, "ground_state": {"method": "r²SCAN", "program": "our DFT code", "energy_above_hull_meV_per_atom": 0, "magnetic_order": "none"}, "notes_on_the_results": {"notes": ["VASP then relaxed the perfect cell and six of the defect's structures in DD-RSH-CAM, on the same lattice. The perfect cell's atoms moved by up to 0.05 Å, which gained 0.11 eV, and the defect's structures were given the same moves beforehand. The valence-band top is the perfect cell's highest level, moved by r²SCAN's step from its k-point to the true top. The gap of 6.87 eV is DD-RSH-CAM's by our DFT code on r²SCAN's structure, plus the 0.10 eV by which relaxing widened it at the cell's k-point. These values leave out spin–orbit coupling, which hardly changes the ground state's gap. DD-RSH-CAM's share of exact exchange falls from 100% at short range to 22% at long range, which is the inverse of the crystal's electronic permittivity, and is half way between at 0.3 Å. Where a band edge is made of d levels whose shell isn't full, DD-RSH-CAM's gap can be far too wide: by 1 to 3 eV in the monoxides from MnO to NiO (Liu et al., 2020, J. Phys.: Condens. Matter 32, 015502). In our tests it is 0.7 eV too wide in TiO₂, whose shell is empty, and in LiCoO₂, whose cobalt has no moment, it is 6.5 eV where HSE06 gives 4.2.", "With r²SCAN, VASP also relaxed the states that are stable or nearly so in a larger supercell, of 144 atoms whose images lie 12.4 Å apart, and corrected them likewise. That changed their energies by +0.05 eV at 0, +0.03 eV at −1 and +0.04 eV at −2. DD-RSH-CAM wasn't run in that cell, and its energies at those charges are given the same changes.", "As the Fermi level rises through the gap, the defect's charge goes from +2 to +1, then 0, then −2. (+2/+1) lies 0.72 eV above the valence-band top and 6.15 eV below the conduction-band bottom. (+1/0) lies 1.61 eV above the valence-band top and 5.26 eV below the conduction-band bottom. (0/−2) lies 2.00 eV above the valence-band top and 4.87 eV below the conduction-band bottom. It takes more than one electron at once, but there the charge −1 lies 0.03 eV higher, so near that a negative U isn't shown.", "Counting from the valence-band top, the study from r²SCAN's energies, in HSE06's gap of 5.7 eV, has (0/−1) unsettled at 0.91 eV; (−1/−2) at 1.31 eV. That puts (−1/−2) 4.37 eV below HSE06's conduction-band bottom. That study's energy at a charge of −1 isn't plain r²SCAN's, whose self-interaction tends to spread a carrier. The trapped hole's energy is taken from its orbital, as calculated in the same structure without that carrier.", "At a charge of −2, it has 7 O at 2.04 to 2.49 Å, where Hf had 7 O at 2.04 to 2.26 Å. At a charge of 0, it has 7 O at 2.05 to 2.41 Å, where Hf had 7 O at 2.04 to 2.26 Å, and lies 0.3 Å off the site, and one O atom has moved 0.9 Å off its site. At a charge of +1, with one unpaired electron and 87% of the atoms' spin on two O, it has 6 O at 1.98 to 2.29 Å, where Hf had 7 O at 2.04 to 2.26 Å, and lies 0.4 Å off the site, and one O atom has moved 1.0 Å off its site. At a charge of +2, it has 6 O at 2.02 to 2.34 Å, where Hf had 7 O at 2.04 to 2.26 Å, and lies 0.3 Å off the site, and 2 O atoms have moved 1.0 to 1.1 Å off their sites.", "The defect's own relaxation in DD-RSH-CAM gained 1.52 eV at +2, 0.47 eV at +1, 0.04 eV at 0, 0.04 eV at −1 and 0.01 eV at −2. With self-interaction taken out, the study in r²SCAN traps a hole 1.31 eV from the valence-band top, at a charge of −1. Methods can differ by half an eV or more on such a carrier, even on one structure.", "The following capture's numbers are only for information, and aren't settled, since one of its two states isn't counted as stable. At a charge of 0 the defect can capture an electron from the conduction-band bottom, which frees 4.84 eV. The atoms then move, by 5.9 amu^½ Å in mass-weighted distance, and give 4.42 eV to phonons, so the emission peaks at 0.42 eV. Of that relaxation, 0.31 eV is the correction for the cell's size, mostly for the ions' polarisation beyond it. The motion and its forces are only those within the cell. By the forces that set off that motion, the phonons' mean energy is 47 meV, and so the Huang–Rhys factor is 94. That makes the band 1.08 eV wide at half its height in the cold, and 1.27 eV at 300 K. The two states' parabolas cross 0.01 eV up, which is the classical barrier to capture without light. Any error in DD-RSH-CAM's gap passes into these energies. This capture is at the level (0/−1), 2.03 eV above the valence-band top and 4.84 eV below the conduction-band bottom. That isn't among the levels above, since the state at a charge of −1 misses being stable by 0.03 eV where it comes nearest. In that state, with one unpaired electron and 81% of the atoms' spin on one O, it has 6 O at 2.01 to 2.24 Å, where Hf had 7 O at 2.04 to 2.26 Å.", "This Mg has no valence electron left to give once the defect's charge is −2, so at 0 and +2 the further holes are on the host's atoms, some of which may have formed a new bond. Only the nearest neighbours are listed, so longer bonds may be left out."]}, "run_times": {"this_property": ["Our DFT code, r²SCAN DFPT permittivity and Born charges with their ground state (12 atoms, 72 k-points, further k-points of its own for the field's response): 16 s on 4 vCPUs (AMD EPYC 9R45).", "Our DFT code, RPA@r²SCAN dielectric matrix at one q-point with its ground state (12 atoms, 4 k-points, 1,243 empty bands, 150 eV screening cutoff): 13 s on 16 vCPUs (AMD EPYC).", "Our DFT code, DD-RSH-CAM single point (12 atoms, 40 k-points): 39 s on 16 vCPUs (AMD EPYC).", "Our DFT code, DD-RSH-CAM's screened stand-in single point with band energies (12 atoms, 40 k-points, bands at 5 k-points): 72 s on 16 vCPUs (AMD EPYC).", "Our DFT code, r²SCAN single point (12 atoms, 72 k-points): 15 s on 4 vCPUs (Intel Xeon).", "Our DFT code, HSE06 single point with band energies (12 atoms, 40 k-points, bands at 5 k-points): 63 s on 16 vCPUs (Intel Xeon).", "Our DFT code, r²SCAN single point with band energies (12 atoms, 126 k-points, bands at 4 k-points): 15 s on 4 vCPUs (Intel Xeon).", "Our DFT code, r²SCAN DFPT Γ-point phonons, permittivity and Born charges with their ground state (12 atoms, 72 k-points, further k-points of its own for the field's response): 29 s on 16 vCPUs (Intel Xeon).", "pydefect, finite-size charge corrections, 50 runs: 1 to 3 s each on 4 vCPUs (AMD EPYC), summing to 2.0 min.", "Its runs, timed or not, include those on the perfect crystal, and the semilocal search for the defect's structures."]}}